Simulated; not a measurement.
{"property": "capture of carriers at a defect's level", "host": "4H-SiC", "formula": "SiC", "space_group": "P6_3mc", "defect": "S on a site of C next to an interstitial C", "symbol": "S_C–C_i", "level": "(0/-1)", "lies_on": "the hexagonal site of C", "method": "Every value is calculated by DFT, and not measured, in our plane-wave PAW DFT code. Each is under its method's name: the screened hybrid HSE06; DD-r²SCAN, which is r²SCAN with a share of 1/ε∞ = 0.151 of unscreened exact exchange; the middle-range hybrid HISS; or plain r²SCAN, whose gap is too narrow. The cell has 160 sites, on r²SCAN's lattice, with a shifted 2×2×2 k-mesh and smooth cutoffs centred on 390 eV (HSE06, DD-r²SCAN, HISS and r²SCAN). Each charge's start came from a search of many sites, shapes and spins in r²SCAN and HSE06, on an earlier build, or from further HSE06 relaxations that bettered it. HSE06 relaxed those starts. To find two states that a downhill path joins, one charge's structure is then given the other charge and relaxed. Each method relaxed both states at those spins, and followed each along the line through the minima, with closed shells kept unpolarised. Lower electronic states were searched for at both minima's structures, and not at the other points. The points take a looser SCF tolerance than the default, which moved a test's energy by under 0.2 meV. Where the carrier leaves its orbital on the defect, the difference of the two curves is extended as a straight line. Levels have Kumagai and Oba's correction (Phys. Rev. B 89, 195205), and count from that method's own band edges. The ions beyond the cell are added, as a second vibration that a point charge displaces, to the relaxation energies, Huang–Rhys factors, light, barriers and cross-sections. Cross-sections follow Alkauskas, Yan and Van de Walle (Phys. Rev. B 90, 075202), on each method's anharmonic curves. All take HSE06's electron–phonon coupling with the bands within 26 meV of the edge, uncorrected for the cell's charge, and a point charge's Sommerfeld factor at HSE06's harmonic mean mass. That analysis is by our own code. There is no spin–orbit coupling, dispersion term, vibrational entropy or narrowing of the gap by vibrations.", "lab_check": {"result": "This kind missed most of the marks that were set before it was compared with measurements. Only its levels passed. The figures are HSE06's, mostly for Si, Ge and GaN, and no gate oxide or silicon nitride was checked.", "levels": "Passed in HSE06 and DD-r²SCAN, and missed in the other two. 55 of 57 were found, and missed by 0.13 eV on average (10% of the gap), and by up to 0.67. DD-r²SCAN's missed by 0.13, HISS's by 0.18 and r²SCAN's by 0.28. Differences within a host missed by 0.14 eV, which is 90% of their mean size, though those over 0.2 eV had the right sign in 93% of pairs. The only three in oxides (Ga₂O₃ and ZnO) were all about 0.4 eV too shallow (34 to 71% of their depth). HSE06's gaps of GaN and AlN are 8% too narrow, and the other hybrids' 5 to 16% too wide. Oxides' gaps may be further off.", "relaxation_energies": "Missed. 20 were too large by 0.17 eV on average (53% of the measured mean), as an offset and not a factor, and the other hybrids' were larger still. In GaN about 0.07 eV of that comes from how the measured ones are defined. Changes within a host were good to 28%, and those over 0.1 eV had the right sign in 96% of pairs. Ten phonon energies were 37% too low, largely as they leave out the ions beyond the cell.", "light": "Missed. All 16 energies were too low, by 0.45 eV on average (17%; DD-r²SCAN's missed by 12% and HISS's by 11%) and by up to 1.3 in ZnO, though changes over 0.2 eV within a host all had the right sign. Ten widths in GaN were within 11% on average, but their order was unreliable.", "cross_sections": "Missed badly. 30 of 44 got a value. The 16 that release under three times their relaxation energy were off by a median factor of 10, and by up to 10⁵. The other 14 were off by a median factor of about 6,000, and by up to 10¹⁰ or more, nearly all too low, as were all 7 at attractive centres.", "barriers": "Missed. The cross-sections' own had a value for only 11, which missed by 0.02 eV on average, or as much as their size. Of the 16 classical barriers on the curves, 8 were under 0.1 eV, and the rest were 0.12 to 2.3 eV. So a high barrier or a small cross-section here doesn't show that the real capture is slow."}, "known_error": "A random sample, of 69 levels of 25 defects, was repeated in HSE06 in a cell about twice as large, at one k-point. In gaps over 2 eV the levels moved by 0.3% of the gap on average, the relaxation energies by 1.5% of their mean and the barriers by 5% of theirs. In narrower gaps those were 1.3%, 7% and 27%, the last mostly in a few cases. Cross-sections typically moved under twofold, but at worst by over 10⁵ (in Ge). By the later, fuller set of those repeats, about one in nine distances between the minima, and one in seven Huang–Rhys factors, moved by 10% or more. Searching 26 crossings in all coordinates changed their barriers by about 20% of their mean, and lowered 5 by over 0.1 eV. In a small cell, VASP's HSE06 repeated 172 sums of the two relaxation energies to 0.3% of their mean in the wider gaps, and to 0.5% in the narrower. In one more it ended in another electronic state, and was 55% higher. A barrier that rests on an extended curve is rough. Searching 61 defects again, with three times the random moves, found a lower state at 7 of their 183 stable charges (4%).", "definitions": "Q is the mass-weighted distance along the straight line from the higher charge's minimum (x = 0) to the lower's (x = 1). A charge's relaxation energy is its energy at the other's structure above its own minimum. Its phonon energy is from the cell's curvature along Q about that minimum, and its Huang–Rhys factor counts the phonons in its relaxation. A barrier on the curves is the least classical energy at which the two states meet, with the carrier at its band's edge. Tunnelling or a crossing off the line can make a real activation energy far lower, and a repulsive centre's field adds to it. Marcus's is (released − λ)²/4λ, for the mean relaxation energy λ, where the two are within twofold. A capture is inverted if it releases more than the final charge's relaxation energy. Light's energies are vertical ones, between the level and that band's edge. They're given where they lie in the gap and both charges keep the carrier on the defect, and don't show that it glows. A width is at half height, for a Gaussian. It takes one vibration along the line for all those in the cell, and so is narrower than they would give wherever soft and stiff ones both take part. A cross-section is for direct capture by many phonons alone, into one final structure, and is the coefficient over √(3kT/m), with the density-of-states mass. It leaves out capture through excited or hydrogen-like states, other vibrations, Auger capture and light, so a real one can be far larger. The carrier is taken to be in its band, though many oxides trap holes by themselves. A host's atom between the sites, with an empty site beside it, has sometimes just swung aside by about 1 Å, with its bonds whole. A small v is a vacancy.", "notes_with_values_in_HSE06_unless_they_name_another_method": ["Some of these results are doubtful; see the notes after them."], "band_gap_eV": {"HSE06": 3.14, "DD-r²SCAN": 3.5, "HISS": 3.68, "r²SCAN": 2.61}, "level_above_valence_band_eV": {"HSE06": 3.04, "DD-r²SCAN": 3.11, "HISS": 3.45, "r²SCAN": 2.51}, "distance_between_the_minima_u½Å": {"HSE06": 1.08, "DD-r²SCAN": 1.14, "HISS": 1.13, "r²SCAN": 1.09}, "longest_move_of_an_atom_Å": {"HSE06": 0.13, "DD-r²SCAN": 0.14, "HISS": 0.14, "r²SCAN": 0.13}, "part_of_each_relaxation_energy_from_ions_beyond_the_cell_eV": 0.09, "states": [{"charge": 0, "net_spin_μB": 0, "structure_in_HSE06": "One S lies between the sites, with 1 C at 1.69 Å and 4 Si at 1.96 to 2.57 Å. Of the host's other atoms, these have drawn apart: Si–C from 1.88 to 3.19 Å.", "relaxation_energy_eV": {"HSE06": 0.49, "DD-r²SCAN": 0.55, "HISS": 0.58, "r²SCAN": 0.48}, "phonon_energy_meV": {"HSE06": 54, "DD-r²SCAN": 55, "HISS": 58, "r²SCAN": 54}, "Huang_Rhys_factor": {"HSE06": 8.2, "DD-r²SCAN": 9.0, "HISS": 9.3, "r²SCAN": 8.0}}, {"charge": -1, "net_spin_μB": 1, "structure_in_HSE06": "One S lies between the sites, with 1 C at 1.71 Å and 4 Si at 2.00 to 2.57 Å. Of the host's other atoms, these have drawn together: Si–Si from 3.08 to 2.56 Å and Si–Si from 3.08 to 2.54 Å. Of the host's other atoms, these have drawn apart: Si–C from 1.88 to 3.28 Å.", "relaxation_is_a_rough_one_from_an_extended_curve_in": "HSE06, HISS and r²SCAN", "relaxation_energy_eV": {"HSE06": 0.41, "DD-r²SCAN": 0.49, "HISS": 0.51, "r²SCAN": 0.41}, "phonon_energy_meV": {"HSE06": 52, "DD-r²SCAN": 55, "HISS": 56, "r²SCAN": 52}, "Huang_Rhys_factor": {"HSE06": 6.9, "DD-r²SCAN": 8.0, "HISS": 8.2, "r²SCAN": 7.0}}], "electron_capture": {"reaction": "S_C–C_i(0) + e⁻ → S_C–C_i(-1)", "centre": "neutral", "energy_released_eV": {"HSE06": 0.1, "DD-r²SCAN": 0.39, "HISS": 0.23, "r²SCAN": 0.09}, "barrier_on_the_curves_eV": {"HSE06": 0.07, "DD-r²SCAN": 0.01, "HISS": 0.04, "r²SCAN": 0.07}, "Marcus's_barrier_eV": {"HSE06": 0.07, "DD-r²SCAN": 0.01, "HISS": 0.05, "r²SCAN": 0.07}, "absorbed_light_that_frees_the_carrier_eV": {"HSE06": 0.6, "DD-r²SCAN": 0.94, "HISS": 0.81, "r²SCAN": 0.57}, "direct_multiphonon_cross_section_at_300_K_cm²": {"HSE06": 3.4e-15, "DD-r²SCAN": 3.6e-14, "HISS": 8.5e-15, "r²SCAN": 2.9e-15}, "its_range_among_the_hybrids_in_decades": 1.0, "in_HSE06": {"coupling_eV_per_u½Å": 0.14, "coupling_taken_at": "S_C–C_i(-1)", "Sommerfeld_factor_at_300_K": 1.0, "coefficient_at_300_K_cm³_per_s": 6.7e-08, "cross_section_cm²": {"150 K": 3.6e-15, "450 K": 3.6e-15}, "its_activation_energy_near_300_K_eV": 0.0}}, "hole_capture": {"reaction": "S_C–C_i(-1) + h⁺ → S_C–C_i(0)", "centre": "attractive", "energy_released_eV": {"HSE06": 3.04, "DD-r²SCAN": 3.11, "HISS": 3.45, "r²SCAN": 2.51}, "barrier_on_the_curves_eV": {"HSE06": "over 2.5", "DD-r²SCAN": "over 2.5", "HISS": "over 2.5", "r²SCAN": "over 2.5"}, "Marcus's_barrier_eV": {"HSE06": "over 2.5", "DD-r²SCAN": "over 2.5", "HISS": "over 2.5", "r²SCAN": 2.4}, "emitted_light_eV": {"HSE06": 2.54, "DD-r²SCAN": 2.56, "HISS": 2.87, "r²SCAN": 2.04}, "its_width_at_0_K_eV": {"HSE06": 0.43, "DD-r²SCAN": 0.44, "HISS": 0.46, "r²SCAN": 0.41}, "doubts_on_the_cross_section": "In HSE06 the capture releases over three times its relaxation energy, where one vibration gives far too little, and other routes usually take over. An attractive centre often captures much faster through its hydrogen-like states.", "direct_multiphonon_cross_section_at_300_K_cm²": {"HSE06": "under 1e-24", "DD-r²SCAN": "under 1e-24", "HISS": "under 1e-24", "r²SCAN": "under 1e-24"}, "in_HSE06": {"coupling_eV_per_u½Å": 0.068, "coupling_taken_at": "S_C–C_i(-1)", "Sommerfeld_factor_at_300_K": 13.0}}, "agreement_between_methods": {"the_level_lies": {"in the gap's upper half": "HSE06, DD-r²SCAN, HISS and r²SCAN"}, "the_lower_barrier_on_the_curves_is": {"the electron's": "HSE06, DD-r²SCAN, HISS and r²SCAN"}, "the_electron's_capture_is": {"not inverted": "HSE06, DD-r²SCAN, HISS and r²SCAN"}, "the_hole's_capture_is": {"inverted": "HSE06, DD-r²SCAN, HISS and r²SCAN"}, "range_of_λ_among_the_hybrids_as_percent_of_its_mean": 19}, "atoms_in_HSE06": {"orbital_that_takes_the_carrier": "By Löwdin's projections at x = 0.5 and one k-point, which can make like atoms differ, it has 21% on Si1 (mostly p), 7% on C2 (mostly p) and 5% on C3 (mostly p), and 18% on the half of the atoms that is furthest from the defect.", "bonds_and_near_distances_that_change_most_Å_from_0_to_-1": ["Si1–Si6 2.710 → 2.563", "Si1–Si7 2.675 → 2.541", "C2–Si1 1.948 → 2.002", "Si1–S1 1.957 → 1.998", "C2–Si4 1.945 → 1.905", "Si5–C2 1.922 → 1.885"], "columns": "atom | place at x = 0, in Å from the defect's middle | move to x = 1, in Å | moments at x = 0 and 1, in μB | Bader charges likewise", "nearest_atoms": ["S1 | 0.00 0.00 0.00 | -0.03 -0.05 0.04 | 0.00 0.01 | -0.89 -0.85", "C1 | 1.69 0.04 -0.15 | -0.02 -0.03 0.02 | 0.00 0.01 | -2.20 -2.24", "Si1 | -0.91 -1.49 0.88 | -0.11 -0.05 0.05 | 0.00 0.21 | 2.80 2.41", "Si2 | 1.26 1.72 0.67 | -0.02 -0.03 -0.01 | 0.00 0.00 | 2.87 2.88", "C2 | -2.23 -0.31 0.08 | -0.03 0.06 -0.04 | 0.00 0.06 | -2.71 -2.73", "Si3 | 1.25 -0.21 -1.97 | -0.02 0.00 0.02 | 0.00 0.00 | 2.87 2.87", "Si4 | -1.95 1.52 0.67 | -0.01 0.00 -0.01 | 0.00 0.01 | 2.82 2.83", "Si5 | -1.97 -0.29 -1.82 | -0.01 0.01 0.00 | 0.00 0.01 | 2.82 2.83", "C3 | -0.50 -1.22 2.65 | 0.04 0.02 0.03 | 0.00 0.05 | -2.87 -2.90", "C4 | -0.50 -3.06 0.05 | 0.03 0.00 -0.02 | 0.00 0.04 | -2.88 -2.91", "Si6 | -2.04 -2.08 3.27 | 0.01 0.00 -0.05 | 0.00 0.06 | 2.86 2.84", "Si7 | -2.04 -3.91 0.67 | 0.01 0.05 0.01 | 0.00 0.06 | 2.87 2.85"]}, "curves_in_HSE06": {"columns": "x | Q in u½Å | the cell's energy in eV above its own minimum, of S_C–C_i(0) | of S_C–C_i(-1). Brackets mark a point that the curve leaves out, as one charge's electrons are changing their state there or before it, and a dash one that wasn't obtained.", "points": ["-2.49 | -2.68 | 2.598 | –", "-1.83 | -1.97 | 1.399 | –", "-1.20 | -1.29 | 0.601 | –", "-0.58 | -0.63 | 0.142 | (0.617)", "0.00 | 0.00 | 0.000 | (0.303)", "0.25 | 0.27 | 0.026 | 0.183", "0.50 | 0.54 | 0.102 | 0.086", "0.75 | 0.81 | 0.229 | 0.023", "1.00 | 1.08 | 0.405 | 0.000", "1.63 | 1.75 | 1.060 | 0.160", "2.21 | 2.38 | 1.922 | 0.613", "2.80 | 3.02 | 3.063 | 1.404", "3.43 | 3.69 | 4.554 | 2.600"]}, "host_crystal": {"primitive_cell_Å": ["3.0779 0.0000 0.0000", "-1.5390 2.6655 0.0000", "0.0000 0.0000 10.0772"], "supercell_matrix": [[0, 4, 0], [2, -1, -1], [-5, -2, 0]], "nearest_image_Å": 12.3, "means_over_directions_in_r²SCAN": {"optical_permittivity": 6.64, "static_permittivity": 10.0, "mean_longitudinal_optical_phonon_meV": 121}, "masses_of_one_band_and_valley_in_HSE06": {"electron": {"density_of_states": 0.35, "harmonic_mean": 0.34}, "hole": {"density_of_states": 1.6, "harmonic_mean": 0.68}}}, "notes_on_the_results": {"notes_with_values_in_HSE06_unless_they_name_another_method": ["This S_C–C_i(0) lies 0.36 eV above the lowest that was found at that charge, which lies on the quasi-cubic site of C. The level between the two charges' lowest states, which needs a change of site, is at 3.40 eV from the valence band's edge.", "In S_C–C_i(0), S has left its site.", "In S_C–C_i(-1), S has left its site."]}, "run_times": ["HSE06 relaxation and search for lower electronic states in our DFT code, 4 runs (161 atoms): 21 to 33 s each on one H100.", "HSE06 in our DFT code: both charges' relaxations, the points of both curves, and the searches for lower electronic states (161 atoms): 144 s on one H100.", "HSE06 relaxation of the perfect supercell, and band edges in the primitive cell, in our DFT code (160 atoms): 12 s on one H200.", "HSE06 electron–phonon couplings with the band edges in our DFT code (161 atoms): 98 s on one H100.", "DD-r²SCAN in our DFT code: both charges' relaxations, the points of both curves, and the searches for lower electronic states (161 atoms): 183 s on one H100.", "DD-r²SCAN relaxation of the perfect supercell, and band edges in the primitive cell, in our DFT code (160 atoms): 15 s on one H100.", "HISS in our DFT code: both charges' relaxations, the points of both curves, and the searches for lower electronic states (161 atoms): 189 s on one H100.", "HISS relaxation of the perfect supercell, and band edges in the primitive cell, in our DFT code (160 atoms): 33 s on one H200.", "r²SCAN in our DFT code: both charges' relaxations, the points of both curves, and the searches for lower electronic states (161 atoms): 921 s on 32 vCPUs (Intel Xeon 6975P-C).", "r²SCAN relaxation of the perfect supercell, and band edges in the primitive cell, in our DFT code (160 atoms): 17 s on 32 vCPUs (AMD EPYC)."]}